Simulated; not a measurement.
{"formula": "AgZr2(PO4)3", "space_group": "R-3c", "property": "large polarons", "method": {"name": "r²SCAN, by Fröhlich's model and Feynman's solution of it, from the band masses, the Born charges and the vibrations at Γ", "program": "dft", "known_error": "In our tests on six simple semiconductors and halides, the electrons' coupling lay within 20% of the value that follows from measurements in five (listed by Devreese, arXiv:cond-mat/0004497) and was half of it in CuCl (whose measured phonon we took from memory), and holes, edges of d or f bands and compounds of Pb, Bi or Po weren't tested."}, "notes": ["Masses are in electron masses, at the polar phonons' energy from each band edge, and α is the Fröhlich coupling. The model leaves out short-range forces, which can trap a carrier whatever its α.", "The remaining notes are on the crystal's structure and ground state.", "r²SCAN puts Cu's and Ag's filled d levels too high, so such a compound's gap is typically 0.8 to 1.5 eV too narrow, and can close."], "caution": "Some of these results are doubtful; see the notes after them.", "structure": {"cell": {"a": 8.877, "c": 22.802}, "sites": [["Ag", "6b", 0, 0, 0], ["Zr", "12c", 0, 0, 0.1449], ["P", "18e", 0.2896, 0, 0.25], ["O", "36f", 0.0156, 0.1992, 0.1951], ["O", "36f", 0.0248, 0.1957, 0.9127]], "relaxed_in": "r²SCAN", "starting_structure": "a calculated one from the Materials Cloud three-dimensional crystals database, as copied in the data set Massive Atomic Diversity"}, "values": {"electron_frohlich_coupling": null, "electron_polaron_binding_meV": null, "electron_polaron_mass_m_e": null, "hole_frohlich_coupling": null, "hole_polaron_binding_meV": null, "hole_polaron_mass_m_e": null, "mean_longitudinal_polar_phonon_meV": null}, "ground_state": {"method": "r²SCAN", "program": "dft", "energy_above_hull_meV_per_atom": 0, "magnetic_order": "none"}, "notes_on_the_results": {"notes": ["A polar vibration is so soft that the coupling depends on small errors in the forces. The lowest polar one lies at 16 cm⁻¹, and its kinetic energy is 95% Ag. Adding (2.5 meV)² to the square of each vibration's energy changes the coupling by more than our limit of 8%.", "ε∞ is 3.03 and ε₀ is 13.4, and 1/ε∞ − 1/ε₀, as a mean over directions, is 0.254. The longitudinal polar modes that screen most lie between 4 and 151 meV. One mean stands for them only roughly. Of all this, only ε∞ counts as a value.", "Electrons, at Γ: the conductivity mass is 1.1, and α uses ⟨√m⟩² = 1.1. Summed over the polar modes, α is 5.51, and with a mean phonon of 46 meV the length √(ħ/2mω) is 8.8 Å. The polaron is bound by 277 meV, and its mass is 5.6. The polaron's binding and mass are unsure, since so strongly coupled a carrier may well trap itself and hop, which a large polaron's model doesn't describe. None of these numbers for the electrons counts as a value, since they rest on that soft vibration.", "Holes, at Γ: the conductivity mass is 3.0, and α uses ⟨√m⟩² = 3.5, over 2 bands. Summed over the polar modes, α is 10.13, and with a mean phonon of 45 meV the length √(ħ/2mω) is 4.9 Å. The polaron is bound by 619 meV, and its mass is 690. With the band's anisotropy, the coupling is taken to add to the polaron's mass as α = 11.51 would in a round band. The bands' mixing, which is left out, would make the polaron heavier. By direction and band, the masses run from about 1.5 to 12 or more, so one mass stands for them only roughly. The polaron's binding and mass are unsure, since so strongly coupled a carrier may well trap itself and hop, which a large polaron's model doesn't describe. None of these numbers for the holes counts as a value, since they rest on that soft vibration.", "The lowest vibration at Γ, at 16 cm⁻¹, is too near zero to tell whether the crystal would distort."]}, "run_times": {"this_property": ["r²SCAN DFPT Γ-point phonons, permittivity and Born charges with their ground state (36 atoms, 25 k-points, further k-points of its own for the field's response): 99 s on 16 vCPUs (AMD EPYC).", "r²SCAN single point with band energies, 3 runs (36 atoms, 25 k-points): from 8 s (bands at 11 k-points) to 20 s (bands at 56 k-points) on 16 vCPUs (AMD EPYC), summing to 39 s.", "r²SCAN single point with band energies (36 atoms, 25 k-points, bands at 6 k-points): 16 s on 4 vCPUs (AMD EPYC).", "Together these used 38 vCPU-minutes."]}}